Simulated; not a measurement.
{"formula": "Sr2CrWO6", "space_group": "I4/mmm", "property": "magnetic ground state among collinear orders", "method": {"name": "r²SCAN+U (U = 1 eV on Cr and 3 eV on W)", "program": "dft", "known_error": "On oxides and halides with a U in our tests, it told rightly whether a magnet has a net moment or is an antiferromagnet in 158 of 184, missed measured ordered moments by 0.3 μB on average, and gave an order to 10 of 11 that really have none. Its competing phases and elements may have used one too. Put on one zero, their energies agreed within 0.13 meV per atom in nine of ten, but about one magnetic run in fifty ended in another state."}, "notes": ["The moments are spins alone, and a site's is that within a sphere whose radius is about 0.4 of its atom's shortest bond. That holds only a third to three quarters of a 4d or 5d ion's spin.", "A label such as O2 counts that element's sites, in the structure's order.", "The values with spin–orbit coupling rest on a further run, with no atom moved and the spins started along c. All the others leave it out.", "The gap in r²SCAN+U may be too narrow, but a U on Mo or W can also open a gap in a crystal that is really a metal.", "The magnetic orders were compared without spin–orbit coupling, which is strong on W, and can change which is lowest."], "caution": "Some of these results are doubtful; see the notes after them.", "values": {"magnetic_order": "antiferromagnetic", "kind_of_order_is_decided_in_this_method": true, "net_moment_μB_per_formula_unit": 0.0, "site_moments_μB": {"Cr": [2.32, -2.32], "W": [0.41, -0.41], "O2": [0.03, -0.03]}, "with_spin_orbit": {"sizes_of_spin_moments_μB": {"Cr": 2.32, "W": 0.39}}, "without_it_on_the_same_k_points": {"sizes_of_spin_moments_μB": {"Cr": 2.32, "W": 0.41}}, "list_of_orders": [{"order": "the ground state's order (spins opposed in none of the Cr–W pairs at 3.86 Å and all at 3.98 Å)", "energy_meV_per_magnetic_atom": -93}, {"order": "Cr opposed to W (spins opposed in all of the Cr–W pairs at 3.86 Å and all at 3.98 Å)", "energy_meV_per_magnetic_atom": -72}, {"order": "spins opposed in none of the Cr–W pairs at 3.86 Å and half at 3.98 Å", "energy_meV_per_magnetic_atom": -58}, {"order": "spins opposed in half of the Cr–W pairs at 3.86 Å and half at 3.98 Å", "energy_meV_per_magnetic_atom": -53}, {"order": "parallel spins", "energy_meV_per_magnetic_atom": 0}]}, "structure": {"cell": {"a": 5.614, "c": 7.72}, "sites": [["Sr", "4d", 0, 0.5, 0.25], ["Cr", "2a", 0, 0, 0], ["W", "2b", 0, 0, 0.5], ["O", "4e", 0, 0, 0.2539], ["O", "8h", 0.2483, 0.2483, 0]], "relaxed_in": "r²SCAN+U (U = 1 eV on Cr and 3 eV on W)", "starting_structure": "a calculated one from the Materials Project"}, "ground_state": {"method": "r²SCAN+U", "program": "dft", "energy_above_hull_meV_per_atom": 18}, "notes_on_the_results": {"notes": ["By their coarse meshes of k-points, the list's energies can be several meV off.", "The lowest calculated mixture of competing phases rests on the fitted energy of W, with which that metal's compounds are usually off by 0.1 eV for each of its atoms, and seldom by over 0.3. Alloys and other metal-rich compounds of W are left out in r²SCAN+U, and one of them might lower the mixture.", "Spins are parallel out to 3.86 Å, and opposed in all of the Cr–W pairs at 3.97 Å and in all of the Cr–Cr pairs at 5.54 Å. The spins form alternating (100) layers, 2.8 Å apart. The pairs that O bridges at over 140° are Cr–O–W at 3.86 Å (180°), all parallel; and Cr–O–W at 3.97 Å (180°), all opposed.", "This is the lowest state found from eight collinear starts. The list's distances and energies, per Cr or W atom, are from rougher runs with fewer k-points, on the structure relaxed from parallel spins. With the two compared states relaxed and with the full k-points, this state lies 94 meV per Cr or W atom below parallel spins. The list leaves out further states, from −51 up.", "The electrons with a U may settle in several states, and this is the lowest that a search found in this cell."]}}